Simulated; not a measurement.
{"formula": "CuSbSe2", "space_group": "Pnma", "property": "Seebeck coefficient against doping and temperature", "of": {"carriers": "electrons"}, "method": {"name": "Boltzmann equation at a constant relaxation time, on HSE06's bands with spin–orbit coupling, as our own script fitted them to its levels and r²SCAN's", "program": "The DFT code and BoltzTraP2 26.3.1", "known_error": "In our tests on 16 doped crystals with gaps under 1 eV in r²SCAN, it missed 66 measured coefficients by 20 μV/K in the median, and nine in ten by under 70."}, "notes": ["BoltzTraP2 interpolated the bands from 468 k-points that symmetry leaves distinct, and misses further points near the edges by about 1 meV.", "Each mass is that of one parabolic band with as many electrons and the same conductivity or Seebeck coefficient. Those are of the electrons alone, and count the undoped crystal's own among them.", "The values without an axis are for grains of all orientations side by side.", "While one sign of carrier conducts, the coefficient depends on how the relaxation time changes with energy, and not on its length. The second set of values has scattering in proportion to the density of states, which in doped crystals missed measurements by more, nearly always falling short, and sometimes had the wrong sign.", "The highest power factor is sought among the dopings of 10¹⁷ to 10²¹ per cm³ that give the coefficient the carriers' own sign, and leave the Fermi level within 0.5 eV of the gap.", "Doping only moves the Fermi level in the static crystal's bands, which is crude at 10²¹ per cm³. Phonon drag and polarons are left out, and whether the crystal can be so doped or so heated isn't calculated.", "The remaining notes are on the crystal's structure and ground state.", "r²SCAN+rVV10 puts Cu's and Ag's filled d levels too high, so such a compound's gap is typically 0.6 to 1.1 eV too narrow, and can close."], "caution": "Some of these results are doubtful; see the notes after them.", "values": {"net_doping_per_cm3": [1e+18, 1e+19, 1e+20, 1e+21], "seebeck_coefficient_microvolt_per_K": {"300 K": [-571, -375, -193, -65], "600 K": [-674, -476, -283, -110], "900 K": [-679, -524, -328, -140]}, "seebeck_coefficient_with_scattering_by_density_of_states_microvolt_per_K": {"300 K": [-489, -294, -124, -47], "600 K": [-602, -405, -217, -79], "900 K": [-629, -469, -276, -111]}, "seebeck_coefficient_by_axis_microvolt_per_K": {"a": {"300 K": [-565, -369, -189, -60], "600 K": [-671, -473, -280, -113], "900 K": [-691, -527, -331, -150]}, "b": {"300 K": [-592, -396, -210, -73], "600 K": [-690, -492, -296, -110], "900 K": [-681, -528, -331, -134]}, "c": {"300 K": [-535, -338, -153, -26], "600 K": [-623, -425, -232, -85], "900 K": [-611, -486, -292, -131]}}, "conductivity_over_relaxation_time_1e18_per_ohm_m_s": {"300 K": [0.061, 0.61, 6.0, 51], "600 K": [0.055, 0.55, 5.4, 47], "900 K": [0.054, 0.49, 4.9, 44]}, "conductivity_over_relaxation_time_by_axis_1e18_per_ohm_m_s": {"a": {"300 K": [0.082, 0.82, 7.9, 62], "600 K": [0.071, 0.7, 6.9, 59], "900 K": [0.069, 0.63, 6.2, 57]}, "b": {"300 K": [0.072, 0.72, 7.6, 81], "600 K": [0.076, 0.76, 7.6, 74], "900 K": [0.078, 0.71, 7.1, 66]}, "c": {"300 K": [0.029, 0.28, 2.5, 9.4], "600 K": [0.018, 0.18, 1.6, 9.1], "900 K": [0.014, 0.13, 1.2, 8.8]}}, "undoped_seebeck_coefficient_microvolt_per_K": {"600 K": -563, "900 K": -367}, "undoped_seebeck_coefficient_with_scattering_by_density_of_states_microvolt_per_K": {"600 K": -595, "900 K": -372}, "undoped_seebeck_coefficient_by_axis_microvolt_per_K": {"a": {"600 K": -608, "900 K": -460}, "b": {"600 K": -578, "900 K": -349}, "c": {"600 K": -349, "900 K": -102}}, "undoped_conductivity_over_relaxation_time_1e18_per_ohm_m_s": {"600 K": 0.00024, "900 K": 0.018}, "undoped_conductivity_over_relaxation_time_by_axis_1e18_per_ohm_m_s": {"a": {"600 K": 0.0003, "900 K": 0.021}, "b": {"600 K": 0.00033, "900 K": 0.026}, "c": {"600 K": 8.8e-05, "900 K": 0.0057}}, "undoped_carriers_of_each_sign_per_cm3": {"600 K": 3300000000000000.0, "900 K": 2.6e+17}, "fermi_level_above_the_conduction_band_bottom_eV": {"300 K": [-0.1, -0.04, 0.03, 0.17], "600 K": [-0.27, -0.15, -0.02, 0.15], "900 K": [-0.45, -0.28, -0.1, 0.13]}, "conductivity_mass_in_electron_masses": {"300 K": [0.46, 0.46, 0.47, 0.56], "600 K": [0.52, 0.52, 0.52, 0.59], "900 K": [0.57, 0.57, 0.58, 0.64]}, "seebeck_mass_in_electron_masses": {"300 K": [1.8, 1.8, 1.9, 2.2], "600 K": [2.0, 2.0, 2.1, 2.0], "900 K": [2.0, 2.0, 2.0, 1.9]}, "highest_power_factor_over_relaxation_time_1e10_W_per_m_K2_s": {"300 K": 27, "600 K": 63, "900 K": 90}, "doping_at_that_power_factor_per_cm3": {"300 K": 4e+20, "600 K": 5e+20, "900 K": 7e+20}, "seebeck_coefficient_at_that_power_factor_microvolt_per_K": {"300 K": -112, "600 K": -156, "900 K": -170}, "gap_of_these_bands_eV": 1.14}, "structure": {"cell": {"a": 6.347, "b": 3.969, "c": 14.923}, "sites": [["Cu", "4c", 0.2462, 0.25, 0.1716], ["Sb", "4c", 0.2749, 0.25, 0.9404], ["Se", "4c", 0.1213, 0.25, 0.3236], ["Se", "4c", 0.3756, 0.25, 0.5972]], "relaxed_in": "r²SCAN+rVV10", "starting_structure": "a calculated one from the Materials Project"}, "ground_state": {"method": "r²SCAN+rVV10", "program": "dft", "energy_above_hull_meV_per_atom": 0, "magnetic_order": "none"}, "notes_on_the_results": {"notes": ["The bands are r²SCAN's, corrected by a fit to HSE06's own levels at 50 k-points. Near the edges the fit misses a point that is left out of it by about 12 meV, on average.", "The bands have a gap of 1.14 eV, against a gap of 0.69 eV in r²SCAN with spin–orbit coupling.", "Within 0.3 eV of their bottom, the conduction bands have minima at a point near k = (0.5, 0.45, 0.5) (2 valleys, shared by 2 bands), at a point near k = (0.17, 0, 0.08) (2 valleys, 0.03 eV higher), at a point near k = (0.23, 0, 0) (2 valleys, 0.09 eV higher) and at a point near k = (0.37, 0.18, 0) (4 valleys, 0.24 eV higher). Here k is in the reciprocal axes of the conventional cell. Near the valence band's top the fit misses one of HSE06's own levels by 32 meV. Valleys with a barrier of under 15 meV between them count as one.", "The undoped crystal's own electrons and holes change the coefficient by 10 μV/K or more up to 10¹⁸ per cm³ at 900 K, and the second set's often at heavier doping and lower temperature too. Those values hang on the gap, and on giving electrons and holes the same relaxation time.", "The undoped values hang on the gap, and the coefficient above all on the assumption that electrons and holes have the same relaxation time. At 600 K they hold only for a perfect crystal, since a real one's defects can outnumber so few carriers. At 600 K the coefficient can be tens of μV/K off, since the sums count no state over 18 kT from the Fermi level. At 300 K the gap is too wide for the sums to give them."]}, "run_times": {"this_property": ["r²SCAN single point, 2 runs (16 atoms): 11 s (24 k-points) and 31 s (112 k-points) on 4 vCPUs (AMD EPYC).", "r²SCAN single point with band energies, 3 runs (16 atoms, 72 k-points): from 9 s (bands at 32 k-points) to 17 s (bands at 95 k-points) on 16 vCPUs (AMD EPYC), summing to 36 s.", "r²SCAN single point with band energies (16 atoms, 72 k-points, bands at 6 k-points): 22 s on 4 vCPUs (AMD EPYC).", "r²SCAN+SOC single point with band energies, 15 runs (16 atoms, 48 k-points): from 23 s (bands at 8 k-points) to 68 s (bands at 50 k-points) on 16 vCPUs (AMD EPYC), summing to 12 min.", "Gaussian-process model of a hybrid's correction to the bands, 4 runs: 3 to 5 s each on 4 vCPUs (Intel Xeon), summing to 14 s.", "HSE06+SOC single point with band energies, 7 runs (16 atoms, 18 k-points, bands at 6 k-points, light settings): 86 s to 4.1 min each on 32 vCPUs, summing to 16 min.", "BoltzTraP2, band interpolation and Boltzmann transport (16 atoms, 16 bands, 468 irreducible k-points): 10 s on 4 vCPUs (Intel Xeon).", "BoltzTraP2, band interpolation and search for valleys (16 atoms, 16 bands, 468 irreducible k-points): 8 s on 4 vCPUs (Intel Xeon).", "Together these used 12 vCPU-hours."]}}